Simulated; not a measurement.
{"material": "amorphous Zr₇₆Si₁₅Sr₉ oxide", "nominal_atomic_percent": {"O": 65.64, "Si": 5.15, "Sr": 3.09, "Zr": 26.12}, "how_its_cells_were_made": "The learned potential PET-MAD-S 1.6 cooled 6 melts of about 100 atoms (starting temperature 3600 to 4200 K) at 79 to 92 K/ps, with its pressure corrected to DFT's, to 45% of their starting temperature, and then to 300 K in a few ps. VASP, in r²SCAN+rVV10 without spin, then relaxed each glass's atoms and volume at 0 K. Springs kept the hot anions from pairing. So fast a quench leaves more disorder than a real glass has, and the composition may really crystallise or unmix.", "cell": "Number 1 of 6. One cell's values scatter about the glass's.", "atoms_in_the_cell": {"O": 65, "Si": 5, "Sr": 3, "Zr": 26}, "structure": {"method": "A learned potential's quench, last relaxed in r²SCAN+rVV10 by our DFT code.", "cubic_cell_side_angstrom": 10.742, "positions_angstrom": {"O": [[4.3, 7.09, 7.76], [9.46, 0.93, 10.12], [6.92, 3.67, 9.72], [4.32, 7.55, 2.2], [9.07, 3.07, 8.27], [7.84, 2.94, 5.19], [6.53, 7.77, 9.38], [7.39, 0.43, 3.82], [5.88, 5.3, 2.03], [0.01, 6.44, 4.72], [6.48, 1.21, 10.68], [9.17, 5.0, 6.53], [5.6, 4.97, 5.01], [7.78, 10.5, 6.44], [6.58, 5.7, 7.51], [8.46, 5.18, 3.48], [9.55, 8.38, 3.31], [9.14, 8.58, 10.23], [1.93, 5.68, 6.06], [2.43, 5.91, 0.07], [10.53, 10.27, 1.29], [9.97, 3.64, 0.13], [3.59, 4.53, 8.0], [9.9, 10.07, 8.16], [6.1, 2.64, 2.96], [3.49, 2.86, 2.39], [10.37, 6.47, 0.62], [1.94, 10.38, 8.56], [9.2, 6.82, 8.34], [7.2, 10.23, 8.9], [9.79, 1.48, 6.49], [0.12, 3.09, 4.86], [6.75, 8.36, 4.03], [2.54, 1.24, 4.68], [1.34, 2.24, 7.77], [1.39, 0.9, 10.61], [5.19, 5.82, 10.3], [6.52, 1.72, 8.02], [0.47, 4.57, 2.47], [3.8, 1.33, 7.14], [2.93, 5.2, 3.45], [2.43, 9.69, 2.05], [1.36, 7.93, 7.45], [3.49, 3.47, 5.29], [5.31, 1.52, 5.19], [1.23, 1.69, 2.41], [9.33, 8.2, 6.21], [3.96, 7.19, 5.0], [1.69, 8.91, 4.62], [4.55, 9.84, 8.36], [4.66, 9.8, 5.54], [8.1, 5.81, 10.35], [8.08, 7.24, 1.54], [0.31, 5.0, 8.37], [4.53, 2.62, 9.6], [1.16, 7.43, 2.51], [4.87, 0.19, 2.94], [4.05, 8.35, 10.4], [6.2, 9.12, 1.04], [9.16, 1.95, 2.33], [2.05, 3.36, 10.25], [6.58, 8.28, 6.96], [10.04, 10.63, 4.34], [3.88, 0.44, 0.03], [1.46, 8.43, 10.21]], "Si": [[3.7, 1.87, 5.61], [6.12, 2.29, 9.51], [8.94, 7.11, 0.16], [5.91, 7.18, 7.98], [5.95, 1.2, 3.69]], "Sr": [[8.14, 10.43, 1.37], [1.03, 10.59, 6.31], [7.71, 3.78, 1.33]], "Zr": [[10.66, 3.3, 6.96], [8.34, 8.68, 8.11], [9.26, 1.8, 4.37], [3.81, 4.56, 9.9], [4.76, 4.28, 3.23], [8.61, 1.05, 8.16], [9.99, 6.3, 2.81], [2.7, 1.55, 9.08], [0.52, 9.49, 3.04], [2.89, 8.56, 8.64], [5.51, 10.01, 10.19], [8.2, 4.91, 8.57], [1.73, 3.41, 3.53], [2.65, 7.76, 1.03], [3.12, 0.84, 1.82], [0.21, 10.02, 9.95], [7.62, 4.84, 5.21], [10.6, 1.89, 0.87], [5.72, 10.65, 6.93], [2.03, 6.92, 4.38], [10.69, 6.66, 6.84], [4.86, 8.73, 3.92], [0.67, 4.89, 10.34], [3.91, 5.41, 6.29], [8.36, 9.26, 4.81], [5.99, 7.05, 0.88]]}}, "density": {"method": "The volume that VASP's r²SCAN+rVV10 gave after the learned potential's quench.", "known_error": "It was 4% from the measured density (root mean square) in 45 oxide glasses and dense films.", "g_per_cm3": 5.11}, "thermal_conductivity": {"method": "Calculated by the harmonic theory of Allen and Feldman, in r²SCAN+rVV10 without spin, by our plane-wave PAW DFT code. That relaxed the cell's atoms again at its volume, to 0.003 eV/Å, and found its force constants by perturbation theory, at 500 eV and Γ. They were interpolated to 4×4×4 wavevectors, with the long-ranged forces of the Born charges. A mode's diffusivity sums its couplings to the others by the heat flux, and we gave that sum's delta function a Gaussian's standard deviation of 1.2 meV, which is four spacings of the lower half of the modes. The modes have Bose–Einstein statistics, and the structure is frozen at every temperature. Anharmonicity, the long free paths of sound waves, any electrons' heat and a film's interfaces are left out.", "known_error": "It usually reads low, and it failed its check on films. For about 55 bulk oxide glasses at room temperature, it gave a median 0.8 of the measured value, and 0.65 to 1.1 for eight in ten. About a quarter of those were measured as diffusivities, which we multiplied by our own heat capacities. For 19 oxide and nitride films the median was 0.8 too, but that range was 0.5 to 1.6, and it predicted the changes between one laboratory's films no better than assuming none. In–Zn and In–Ga–Zn oxides read 0.45 to 0.75, and no oxide of Hf or Zr could be checked. Other temperatures are nearly unchecked, and the cold values can be much lower still, as Si₃N₄'s was at 100 K.", "cautions": ["Some of these results are doubtful; see the notes after them."], "at_300_k_w_per_m_k": 0.98, "along_x_y_and_z_at_300_k_w_per_m_k": [0.994, 0.984, 0.961], "by_temperature_w_per_m_k": {"100 K": 0.493, "150 K": 0.685, "200 K": 0.82, "250 K": 0.914, "300 K": 0.98, "400 K": 1.06, "500 K": 1.11, "600 K": 1.13}, "notes_on_the_results": {"cautions": ["In this cell, some interpolated modes away from Γ are imaginary, and are left out."]}}, "dielectric_response": {"method": "Perturbation theory in r²SCAN+rVV10 by our DFT code, on a shifted 2×2×2 mesh, with the ions' part from the harmonic modes at Γ. One soft mode can dominate that part in a cell.", "known_error": "These weren't themselves checked against measurements. In 356 oxide cells both constants were a median 2% above those of a method in VASP, whose static constant erred by about 25% against measured oxides. That one was 1.6 to 1.8 times too high for five of nine films with much La or Zr, and only 0.4 to 0.6 of the four highest measured constants, those of Nb₂O₅, SrTa₂O₆, LaLuO₃ and a bismuth borate.", "electronic_dielectric_constant": 4.32, "static_dielectric_constant": 22.3, "mean_born_charges_e": {"O": -2.45, "Si": 3.42, "Sr": 2.64, "Zr": 5.15}}, "run_times": ["r²SCAN+rVV10 relaxation, perturbation theory with a field and Allen–Feldman sums in our DFT code (99 atoms): 593 s on 16 vCPUs (AMD EPYC)."]}